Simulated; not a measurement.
{"formula": "RbOsO4F", "space_group": "C2/m", "property": "spin–orbit splittings at the band edges", "method": {"name": "r²SCAN with spin–orbit coupling", "program": "dft", "known_error": "In our tests on 11 semiconductors with no atom heavier than tellurium, r²SCAN's split-off energies were typically 5% under the measured ones (in Carrier and Wei, arXiv:cond-mat/0403409), while its gaps are usually too narrow, and its spin splittings have had only one test against measurement (Sakano et al., arXiv:1205.3005)."}, "notes": ["The bands, and so the gap, were made self-consistent with spin–orbit coupling, with no atom moved.", "The crystal has an inversion, which with time reversal keeps every level twofold, so no band's spins are split.", "Coordinates of k are in the reciprocal axes of the conventional cell.", "The remaining notes are on the crystal's structure and ground state.", "The gap in r²SCAN is typically 20 to 30% too narrow, by our tests.", "With spin–orbit coupling a gap in r²SCAN is usually too narrow, so it needn't be nearer the real one than the gap without."], "values": {"r²SCAN_gap_without_the_coupling_eV": 3.04, "r²SCAN_gap_with_the_coupling_eV": 2.93, "valence_top_at": "Γ", "conduction_bottom_at": "zone-boundary point k = (0, 0, 0.5)", "valence_spin_splitting_meV": 0, "valence_spin_splitting_coefficient_α_eV_Å": 0, "conduction_spin_splitting_meV": 0, "conduction_spin_splitting_coefficient_α_eV_Å": 0}, "structure": {"cell": {"a": 9.128, "b": 8.813, "c": 7.897, "beta": 95.57}, "sites": [["Rb", "4i", 0.1707, 0, 0.1808], ["Os", "4i", 0.3378, 0, 0.7491], ["O", "4i", 0.237, 0, 0.5548], ["O", "4i", 0.4869, 0, 0.3125], ["O", "8j", 0.1566, 0.3345, 0.136], ["F", "4i", 0.1235, 0, 0.8304]], "relaxed_in": "r²SCAN", "starting_structure": "a calculated one from the Alexandria database"}, "ground_state": {"method": "r²SCAN", "program": "dft", "energy_above_hull_meV_per_atom": 0, "magnetic_order": "none"}, "notes_on_the_results": {"notes": ["Without the coupling, neither edge is a threefold level that lies clear of the other bands, so no split-off energy is given."]}, "run_times": {"this_property": ["r²SCAN+SOC single point with band energies (14 atoms, 32 k-points, with a search for the band edges over many further k-points): 9 s on 16 vCPUs (AMD EPYC)."]}}